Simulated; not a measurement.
{"formula": "Y2NiRu", "space_group": "P4/mmm", "property": "surface energy and work function", "of": {"face": "(0 0 1)", "terminations": ["Ni, with Y at 1.68 Å beneath it as cut", "Y, with Ru at 1.67 Å beneath it as cut"]}, "method": {"name": "r²SCAN on a slab", "program": "dft", "known_error": "In our r²SCAN tests, work functions were 0.2 eV too low on average and up to 0.7 (37 faces of 16 crystals), and five elements' mean surface energies within 21% of measurement; compounds' are untested."}, "notes": ["The slab has no spin, so any moment that Ni would take up at the face is left out.", "The surface stress is rough: in our test on one face of a metal, it went from 0.8 to 1.9 N/m with the mesh and the thickness.", "The cut breaks 34.6 Y–Ni (2.93 Å), 8.7 Ni–Ru (3.35 Å) and 8.7 Y–Y (3.37 Å) bonds per nm², for the two new faces together.", "The slab's two sides differ, so its energy and stress are their means, and any pair of numbers is in the order of the terminations.", "The slab is bare and stoichiometric. A learned potential (PET-OMat) chose its cut and starting positions, from which r²SCAN relaxed it, with its middle held. A reconstruction may have been missed, and no other thickness was tried."], "values": {"mean_surface_energy_J_per_m2": 1.58, "work_function_eV": [4.14, 3.13], "mean_tensile_surface_stress_averaged_over_directions_N_per_m": -0.5, "outer_atoms_move_out_from_slab_middle_A": [{"Ni": -0.4}, {"Y": -0.04}]}, "structure": {"cell": {"a": 3.399, "c": 6.701}, "sites": [["Y", "2g", 0, 0, 0.2513], ["Ni", "1c", 0.5, 0.5, 0], ["Ru", "1d", 0.5, 0.5, 0.5]], "relaxed_in": "r²SCAN", "starting_structure": "a calculated one from the Open Quantum Materials Database", "slab": {"atoms": 8, "thickness_A": 13.4, "surface_cell": {"a": 3.4, "b": 3.4, "gamma": 90.0}}}, "ground_state": {"method": "r²SCAN", "program": "dft", "energy_above_hull_meV_per_atom": 0, "magnetic_order": "none"}, "notes_on_the_results": {"notes": ["Another cut of this face gives 1.48 J/m²."]}, "run_times": {"this_property": ["The learned potential PET-OMat, first guess at the structure, which DFT may not use (4 atoms): 9 s on 4 vCPUs (AMD EPYC).", "The learned potential PET-OMat, screening and relaxations of candidate slabs, 3 runs (at most 112 atoms): from 30 s (1 face) to 2.4 min (14 faces) on 16 vCPUs (AMD EPYC), summing to 3.5 min.", "r²SCAN relaxation in a fixed cell, 5 runs (cell with vacuum): from 27 s (16 atoms, 66 k-points, 4 steps) to 58 s (40 atoms, 36 k-points, 5 steps) on 16 vCPUs, summing to 3.4 min.", "r²SCAN relaxation in a fixed cell (8 atoms, 121 k-points, cell with vacuum, 4 steps): 16 s on 4 vCPUs (AMD EPYC).", "r²SCAN single point, 8 runs: from 7 s (8 atoms, 1,440 k-points) to 47 s (40 atoms, 72 k-points, cell with vacuum) on 16 vCPUs, summing to 3.4 min.", "r²SCAN single point, 4 runs: from 10 s (4 atoms, 2,560 k-points) to 23 s (4 atoms, 2,688 k-points) on 4 vCPUs (AMD EPYC), summing to 67 s.", "Together these used 2.9 vCPU-hours.", "These runs were for 6 cuts of its faces together."]}}